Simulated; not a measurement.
{"material": "amorphous Sc₂Ti₂O₇ on GaN", "family": "amorphous insulators on GaN and silicon carbide", "design": {"channel": "GaN", "host": "Ti", "guest": "Sc", "share": 0.5, "nitrogen": 0}, "what": "one cell of amorphous Sc₂Ti₂O₇", "formula": "Sc20Ti20O70", "method": "Quenched from the melt with the learned potential PET-MAD, which also gave the vibrations, and relaxed with its cell in r²SCAN (our DFT code). The gap with vibrations is from one snapshot, so its difference from the gap at rest is noisy. A gap is at Γ. It passes over one filled level for every 20 anions, and up to as many empty ones that are spread over fewer than ten atoms. The optical permittivity is from r²SCAN in VASP.", "check_against_measurements": {"summary": "Barriers for holes were compared with 18 photoemission values from three groups, mostly of simple oxides on GaN. A change of insulator within one group's values was 0.63 eV off, against 1.03 eV for predicting no change, but among the metal oxides alone it was hardly better than predicting no change. Barriers for electrons failed the same check (1.6 eV off, no better than no change), and oxynitrides, the interface's own dipole and the other properties are unchecked.", "properties": {"barrier for holes": {"bar": "missed, with an error in a change of 0.63 eV, where 0.5 was allowed and predicting no change gives 1.03", "least_change_taken_as_resolved": "0.65 eV"}}, "failed": {"barrier for electrons": "an error in a change of 1.63 eV, against a bar of 0.50 and 1.60 for predicting no change"}}, "known_limit": "Against 12 measured cases on GaN and SiC, ten of this method's conduction edges were within about 0.8 eV, as often high as low. MgO's was about 3 eV too low, and that of an oxide of Al and Ti 1.5 eV too high. So a change in the barrier for electrons between insulators was no better than predicting none.", "caveats": ["By our own rule, a cell is partly crystallised if its cations' strongest Bragg peak is over half a perfect crystal's. Glassy ones have 0.15 to 0.4 of it, and some lie between.", "The hybrid's gaps of these glasses can miss those of real films by about 2 eV either way. Silica's is 9.9 eV against a measured 8.9 (Afanas'ev and Stesmans, 2000), and MgO's barriers on GaN are 2.3 eV for holes and 0.1 for electrons, against a measured 1.2 and 2.8 (Supardan and colleagues, 2019)."], "quench_ps": 14.4, "partly_crystallised": false, "density_g_cm3": 3.399, "optical_permittivity_zz": 4.345, "gap_ev": {"r2scan": 3.468, "hse06": 4.679, "dielectric_dependent_pbe0": 5.257, "dielectric_dependent_pbe0_with_vibrations": 5.016}, "cations": {"Sc": {"anions_around": 6.1, "median_bond_angstrom": 2.121}, "Ti": {"anions_around": 5.05, "median_bond_angstrom": 1.892}}, "largest_force_left_ev_angstrom": 0.047, "structure_from_learned_potential": {"lattice_angstrom": [[11.331, 0.0, 0.0], [0.0, 11.331, 0.0], [0.0, 0.0, 11.331]], "sites_fractional": [["Ti", 0.0478, 0.0251, 0.6482], ["O", 0.9739, 0.4196, 0.9853], ["O", 0.2007, 0.6952, 0.777], ["Ti", 0.7272, 0.765, 0.5448], ["Sc", 0.8759, 0.1954, 0.8088], ["Ti", 0.4081, 0.4096, 0.7456], ["O", 0.6363, 0.8756, 0.9779], ["Sc", 0.9436, 0.6011, 0.9776], ["Sc", 0.712, 0.0167, 0.6839], ["O", 0.6536, 0.6275, 0.5077], ["Sc", 0.9166, 0.1057, 0.1294], ["O", 0.652, 0.843, 0.6645], ["O", 0.2991, 0.2695, 0.3818], ["Sc", 0.1401, 0.7696, 0.072], ["Sc", 0.1722, 0.2174, 0.7949], ["Sc", 0.1686, 0.5226, 0.8187], ["O", 0.0005, 0.7756, 0.9597], ["O", 0.314, 0.9194, 0.6816], ["Sc", 0.2344, 0.0704, 0.031], ["O", 0.5177, 0.3184, 0.8358], ["O", 0.5145, 0.6284, 0.0035], ["O", 0.4109, 0.8286, 0.8528], ["O", 0.8084, 0.0026, 0.8328], ["Ti", 0.986, 0.3938, 0.6147], ["O", 0.2346, 0.5259, 0.3685], ["O", 0.8485, 0.9482, 0.0581], ["Sc", 0.5772, 0.6804, 0.3369], ["O", 0.1512, 0.358, 0.2204], ["O", 0.7845, 0.5311, 0.0144], ["O", 0.8399, 0.22, 0.4027], ["O", 0.1795, 0.1175, 0.6414], ["O", 0.7871, 0.3532, 0.865], ["O", 0.5331, 0.0274, 0.7366], ["O", 0.1408, 0.7338, 0.5255], ["Ti", 0.9575, 0.7368, 0.2523], ["Ti", 0.3667, 0.5655, 0.0115], ["O", 0.6698, 0.3403, 0.1123], ["O", 0.8932, 0.088, 0.6177], ["O", 0.195, 0.9071, 0.948], ["O", 0.577, 0.1166, 0.9591], ["Sc", 0.3467, 0.0655, 0.584], ["O", 0.6811, 0.0493, 0.1545], ["O", 0.9985, 0.5885, 0.8101], ["O", 0.7015, 0.0571, 0.4996], ["Ti", 0.1048, 0.3695, 0.0606], ["Ti", 0.8111, 0.3545, 0.0269], ["O", 0.4083, 0.9842, 0.0654], ["O", 0.0405, 0.3387, 0.4808], ["Ti", 0.476, 0.1566, 0.8242], ["O", 0.1004, 0.8333, 0.2328], ["Sc", 0.6701, 0.6355, 0.0908], ["O", 0.0433, 0.9757, 0.4901], ["O", 0.0711, 0.8858, 0.7369], ["Sc", 0.7333, 0.88, 0.2064], ["O", 0.0057, 0.1072, 0.2976], ["O", 0.3093, 0.7095, 0.0574], ["Ti", 0.5227, 0.0857, 0.121], ["O", 0.8083, 0.7195, 0.1803], ["O", 0.8251, 0.3723, 0.6109], ["O", 0.4489, 0.7101, 0.656], ["O", 0.0172, 0.3084, 0.7451], ["O", 0.4717, 0.135, 0.4575], ["O", 0.9783, 0.6357, 0.3726], ["Sc", 0.6721, 0.3729, 0.7383], ["O", 0.3851, 0.4572, 0.5822], ["O", 0.577, 0.7769, 0.1823], ["O", 0.3278, 0.1287, 0.8726], ["O", 0.2737, 0.0273, 0.4236], ["O", 0.2418, 0.3747, 0.7544], ["Sc", 0.8882, 0.038, 0.4282], ["Ti", 0.4911, 0.5887, 0.5673], ["Ti", 0.3552, 0.1211, 0.3179], ["Ti", 0.5383, 0.3956, 0.1945], ["O", 0.3873, 0.4521, 0.1384], ["O", 0.1639, 0.2447, 0.9843], ["Sc", 0.9979, 0.2817, 0.32], ["Ti", 0.2455, 0.8427, 0.8067], ["O", 0.1888, 0.5001, 0.9984], ["Sc", 0.9874, 0.9452, 0.9193], ["O", 0.4557, 0.2164, 0.1836], ["Sc", 0.1303, 0.9807, 0.3283], ["O", 0.0284, 0.642, 0.1375], ["O", 0.4092, 0.2281, 0.6669], ["O", 0.6632, 0.8418, 0.3996], ["Sc", 0.4468, 0.3075, 0.4993], ["Ti", 0.7518, 0.2367, 0.5363], ["O", 0.0567, 0.0423, 0.0553], ["Sc", 0.4701, 0.8163, 0.0281], ["O", 0.0306, 0.0951, 0.8146], ["O", 0.9292, 0.2927, 0.1559], ["O", 0.7124, 0.1948, 0.7075], ["O", 0.0641, 0.5398, 0.6027], ["O", 0.4721, 0.9225, 0.5337], ["O", 0.3615, 0.5279, 0.8528], ["O", 0.5568, 0.4978, 0.7045], ["Ti", 0.7191, 0.0096, 0.9738], ["O", 0.2416, 0.0783, 0.211], ["O", 0.6219, 0.319, 0.5261], ["O", 0.8317, 0.177, 0.9856], ["Ti", 0.1146, 0.603, 0.4571], ["Ti", 0.2955, 0.408, 0.29], ["Sc", 0.031, 0.7133, 0.6804], ["O", 0.4417, 0.6397, 0.4238], ["O", 0.4721, 0.3943, 0.3395], ["O", 0.8739, 0.7609, 0.5939], ["Ti", 0.4766, 0.859, 0.7027], ["O", 0.4885, 0.0069, 0.2818], ["O", 0.6118, 0.54, 0.2259], ["O", 0.8795, 0.9002, 0.3091], ["Ti", 0.5615, 0.9907, 0.4282]]}, "structure_after_r2scan": {"lattice_angstrom": [[11.117, 0.034, 0.018], [0.034, 11.457, 0.195], [0.018, 0.195, 11.42]], "sites_fractional": [["Ti", 0.0485, 0.0219, 0.6607], ["O", 0.9598, 0.4137, 0.0278], ["O", 0.2128, 0.7026, 0.7595], ["Ti", 0.7263, 0.7733, 0.5502], ["Sc", 0.8769, 0.189, 0.8166], ["Ti", 0.4088, 0.3994, 0.7301], ["O", 0.6409, 0.8407, 0.9799], ["Sc", 0.9647, 0.602, 0.9697], ["Sc", 0.7094, 0.0284, 0.6878], ["O", 0.6643, 0.6334, 0.5138], ["Sc", 0.9129, 0.0866, 0.1599], ["O", 0.6593, 0.8554, 0.6724], ["O", 0.295, 0.2658, 0.3655], ["Sc", 0.1417, 0.7868, 0.0874], ["Sc", 0.1731, 0.2148, 0.7956], ["Sc", 0.1734, 0.5324, 0.7902], ["O", 0.0116, 0.7775, 0.9745], ["O", 0.3156, 0.9209, 0.6851], ["Sc", 0.2317, 0.0711, 0.043], ["O", 0.5177, 0.3172, 0.8362], ["O", 0.5161, 0.5941, 0.0356], ["O", 0.4194, 0.8223, 0.8523], ["O", 0.8009, 0.0092, 0.8418], ["Ti", 0.9817, 0.3933, 0.6064], ["O", 0.2435, 0.5153, 0.3479], ["O", 0.844, 0.9352, 0.0658], ["Sc", 0.6001, 0.6791, 0.3364], ["O", 0.1398, 0.353, 0.2042], ["O", 0.7932, 0.5927, 0.9809], ["O", 0.8662, 0.2432, 0.4425], ["O", 0.1805, 0.1176, 0.6464], ["O", 0.8034, 0.3447, 0.8803], ["O", 0.5246, 0.0349, 0.7248], ["O", 0.1435, 0.7019, 0.5076], ["Ti", 0.9687, 0.6944, 0.258], ["Ti", 0.3553, 0.5607, 0.9941], ["O", 0.6537, 0.3518, 0.094], ["O", 0.8919, 0.0847, 0.6398], ["O", 0.1975, 0.9131, 0.9498], ["O", 0.5709, 0.0987, 0.9493], ["Sc", 0.3519, 0.0723, 0.5881], ["O", 0.6658, 0.037, 0.1367], ["O", 0.0045, 0.6065, 0.8021], ["O", 0.7001, 0.0796, 0.5079], ["Ti", 0.1151, 0.3752, 0.0465], ["Ti", 0.8135, 0.3175, 0.0459], ["O", 0.4023, 0.9642, 0.0646], ["O", 0.0589, 0.3769, 0.4675], ["Ti", 0.4777, 0.1579, 0.8215], ["O", 0.073, 0.8214, 0.2555], ["Sc", 0.6883, 0.6681, 0.0795], ["O", 0.0341, 0.9686, 0.5075], ["O", 0.0688, 0.8813, 0.7441], ["Sc", 0.7284, 0.8897, 0.2251], ["O", 0.0265, 0.1172, 0.3202], ["O", 0.3033, 0.7066, 0.044], ["Ti", 0.5032, 0.0758, 0.1103], ["O", 0.8087, 0.7274, 0.219], ["O", 0.8142, 0.3934, 0.6194], ["O", 0.4586, 0.7172, 0.6429], ["O", 0.0124, 0.2979, 0.7306], ["O", 0.4681, 0.1433, 0.4524], ["O", 0.9842, 0.587, 0.3762], ["Sc", 0.6811, 0.3834, 0.7647], ["O", 0.3839, 0.4599, 0.5717], ["O", 0.5695, 0.7824, 0.19], ["O", 0.3285, 0.1287, 0.8711], ["O", 0.2705, 0.0291, 0.4353], ["O", 0.2433, 0.3721, 0.7572], ["Sc", 0.8901, 0.0653, 0.4479], ["Ti", 0.4985, 0.5899, 0.5642], ["Ti", 0.3471, 0.113, 0.313], ["Ti", 0.5435, 0.4482, 0.1585], ["O", 0.3619, 0.441, 0.1094], ["O", 0.1544, 0.2401, 0.9803], ["Sc", 0.0035, 0.2885, 0.3229], ["Ti", 0.2478, 0.8433, 0.8113], ["O", 0.172, 0.5101, 0.9704], ["Sc", 0.9884, 0.9455, 0.9319], ["O", 0.3932, 0.1836, 0.1505], ["Sc", 0.1276, 0.967, 0.351], ["O", 0.0456, 0.6306, 0.1405], ["O", 0.4122, 0.2401, 0.6573], ["O", 0.6706, 0.8505, 0.4066], ["Sc", 0.4424, 0.319, 0.4745], ["Ti", 0.7405, 0.2617, 0.5438], ["O", 0.0568, 0.0249, 0.0747], ["Sc", 0.4639, 0.8045, 0.0364], ["O", 0.0342, 0.0906, 0.8259], ["O", 0.8862, 0.2658, 0.19], ["O", 0.7063, 0.2115, 0.709], ["O", 0.0761, 0.526, 0.6215], ["O", 0.477, 0.9315, 0.5322], ["O", 0.3674, 0.5284, 0.841], ["O", 0.56, 0.4915, 0.6947], ["Ti", 0.7115, 0.9837, 0.9802], ["O", 0.2376, 0.0334, 0.2218], ["O", 0.6185, 0.3378, 0.4889], ["O", 0.8426, 0.1652, 0.0005], ["Ti", 0.1249, 0.5604, 0.4574], ["Ti", 0.2965, 0.3987, 0.2652], ["Sc", 0.0405, 0.7189, 0.6609], ["O", 0.4591, 0.6257, 0.414], ["O", 0.4694, 0.3937, 0.2973], ["O", 0.8798, 0.7652, 0.5788], ["Ti", 0.4801, 0.8589, 0.7022], ["O", 0.4922, 0.0175, 0.2821], ["O", 0.6423, 0.5511, 0.2232], ["O", 0.8389, 0.9933, 0.3019], ["Ti", 0.5662, 0.0071, 0.4313]]}, "run_times": ["r²SCAN and HSE06 on the channel's crystal in our DFT code (4 atoms): 11 s on 16 vCPUs (Intel Xeon).", "melt, quench and vibrations of the glass with PET-MAD, 6 runs (110 atoms): 2,311 to 3,301 s each on 4 vCPUs (AMD EPYC).", "r²SCAN relaxation of the glass in our DFT code, 6 runs (110 atoms): 186 to 826 s each on 16 vCPUs (AMD EPYC, Intel Xeon).", "levels of the glass in our DFT code, once with HSE06 and twice with dielectric-dependent PBE0, 6 runs (110 atoms): 238 to 871 s each on 16 vCPUs (AMD EPYC, Intel Xeon).", "melt and quench of the insulator on the channel with PET-MAD, 10 runs (287 atoms): 750 to 1,687 s each on 16 vCPUs (AMD EPYC, Intel Xeon).", "r²SCAN relaxation of the stack in our DFT code, 10 runs (377 atoms): 358 to 1,179 s each on 16 vCPUs (AMD EPYC, Intel Xeon)."]}